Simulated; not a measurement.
{"formula": "SrAg2ZrF8", "space_group": "Pmmm", "property": "relaxed structure and formation energy", "method": {"name": "r²SCAN", "program": "dft", "known_error": "On oxides and halides in our tests, it missed measured formation enthalpies by 0.07 eV per atom and volumes by 1% on average. Its competing phases and elements may have used one too. Put on one zero, their energies agreed within 0.13 meV per atom in nine of ten, but about one magnetic run in fifty ended in another state."}, "notes": ["A learned potential took the relaxation's first steps, and DFT finished it. No distortion of lower symmetry was looked for, except any that an order of spins or orbitals brings, so the crystal may be unstable against one.", "The hull is built from a list of measured and predicted phases of these elements, in the same method. Most of those were relaxed by a learned potential and then loosely by DFT, which in a few left the potential's cell as it was.", "In our tests the cohesive energies of 22 transition metals missed by 0.4 eV per atom on average, and a compound carries its elements' errors in proportion.", "A label such as F1 counts that element's sites, in the structure's order.", "Our list of phases has no other structure of this formula, so none was compared.", "r²SCAN puts Cu's and Ag's filled d levels too high, so such a compound's gap is typically 1 to 2 eV too narrow, and can close."], "values": {"formation_energy_eV_per_atom": -3.097, "energy_above_hull_meV_per_atom": 70, "cohesive_energy_eV_per_atom": 4.78, "band_gap_eV": 2.94, "gap_is_direct": false, "least_direct_gap_eV": 2.97, "density_g_per_cm3": 5.18, "volume_Å3_per_atom": 14.6, "magnetic_order": "none", "dimensions_of_bonding": 3, "is_polar": false, "nearest_neighbours_Å": {"Zr–F": 2.06, "Sr–F": 2.4, "Ag–F": 2.41}, "neighbours": {"Ag": "8 F (2 at 2.41, 4 at 2.57 and 2 at 2.68 Å) [distorted AgF₈ cube]", "Sr": "8 F (4 at 2.40 and 4 at 2.60 Å) [SrF₈ cube]", "Zr": "8 F (4 at 2.06 and 4 at 2.23 Å) [ZrF₈ cube]", "F1": "2 Sr at 2.40 Å and 2 Ag at 2.41 Å", "F2": "2 Zr at 2.23 Å (118° apart) and 2 Ag at 2.68 Å", "F3": "1 Zr at 2.06 Å, 2 Ag at 2.57 Å and 1 Sr at 2.60 Å"}, "shortest_distances_of_other_pairs_Å": {"Ag–Ag": 3.81, "Sr–Sr": 3.82, "Zr–Zr": 3.82, "Sr–Zr": 3.91, "Ag–Sr": 3.98}, "lowest_mixture_of_other_formulas": [{"formula": "Sr5Zr3F22", "space_group": "P2_12_12", "share_of_atoms": 0.5, "formation_energy_eV_per_atom": -4.192, "structure_is_from": "the Materials Project"}, {"formula": "Ag2ZrF6", "space_group": "C2/c", "share_of_atoms": 0.3, "formation_energy_eV_per_atom": -2.796, "structure_is_by_analogy": true}, {"formula": "AgF", "space_group": "P6_3/mmc", "share_of_atoms": 0.2, "formation_energy_eV_per_atom": -1.159, "structure_is_from": "our own calculations"}], "energy_above_that_mixture_meV_per_atom": 70}, "structure": {"cell": {"a": 3.824, "b": 5.863, "c": 7.816}, "sites": [["Ag", "2q", 0, 0, 0.2437], ["Sr", "1f", 0.5, 0.5, 0], ["Zr", "1h", 0.5, 0.5, 0.5], ["F", "2m", 0, 0.2518, 0], ["F", "2n", 0, 0.3037, 0.5], ["F", "4v", 0.5, 0.285, 0.2909]], "relaxed_in": "r²SCAN", "before_relaxation": {"source": "a calculated one from the Alexandria database", "space_group": "Pmmm", "cell": {"a": 3.882, "b": 5.982, "c": 7.959}, "sites": [["Ag", "2q", 0, 0, 0.2408], ["Sr", "1f", 0.5, 0.5, 0], ["Zr", "1h", 0.5, 0.5, 0.5], ["F", "2m", 0, 0.2547, 0], ["F", "2n", 0, 0.3054, 0.5], ["F", "4v", 0.5, 0.2868, 0.2912]]}}, "notes_on_the_results": {"notes": ["Through its 8 F, Ag shares edges with 4 Ag, 4 Sr and 4 Zr. Through its 8 F, Sr shares edges with 8 Ag, 2 Sr and 2 Zr. Through its 8 F, Zr shares edges with 8 Ag, 2 Sr and 2 Zr.", "The formation energy is relative to fcc Ag, fcc Sr (ferromagnetic in r²SCAN, unlike the real metal; the moments lower that metal by about 8 meV per Sr atom), ω-Zr (lower in r²SCAN than its usual form) and F₂ molecules.", "The AgF in the mixture lies 20 meV per atom below a measured form, which is in space group Fm-3m (COD 9008598).", "No moments survive from a start with parallel spins.", "The band gap is indirect, from the zone-boundary point k = (0.5, 0, 0.5) to Γ. The least direct gap lies at Γ. Here k is in the reciprocal axes of the conventional cell."]}, "run_times": {"relaxation_and_ground_state": ["The learned potential PET-MAD, first guess at the structure, which DFT may not use (12 atoms): 20 s on 4 vCPUs (AMD EPYC).", "r²SCAN single point, 2 runs (12 atoms): 14 s (240 k-points) and 16 s (48 k-points, spin-polarised) on 4 vCPUs (AMD EPYC).", "r²SCAN relaxation (12 atoms, 48 k-points, 6 steps): 19 s on 4 vCPUs (AMD EPYC).", "r²SCAN single point with band energies, 2 runs (12 atoms, 48 k-points): 11 s (bands at 8 k-points) and 18 s (bands at 88 k-points) on 4 vCPUs (AMD EPYC).", "Together these used 6.5 vCPU-minutes."]}}